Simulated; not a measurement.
{"formula": "GeTe", "space_group": "Pnma", "property": "one free layer's structure and bands, and the energy to peel it off the crystal", "method": {"name": "r²SCAN+rVV10, with HSE06 for the gap that is marked so", "program": "dft", "known_error": "In our tests its exfoliation energies lay within the wide scatter of measurements for three crystals and 35% under the one measurement for a fourth, the gaps of 11 monolayers were on average a fifth narrower than tunnelling spectra give on a substrate (which itself narrows them), and the ionisation energies of three dichalcogenides were within 0.15 eV of the usual values on a substrate, so that with the narrow gaps their affinities came out 0.4 to 0.6 eV too large, while wide-gap BN's ionisation energy was 1.5 eV too small. Those tests were all without HSE06."}, "notes": ["Energies are for each Å² that the layer has in the crystal.", "X lies along the layer's a, and Y along its b.", "The layer's other figures leave out spin–orbit coupling.", "The layer was relaxed with about 14 Å of vacuum between its images, keeping its symmetry, and wasn't tested for distortions or unstable vibrations. Its cell is converged to about 0.3% by its stress, with any steps made between relaxations in fixed cells.", "The space group and the ground state are the bulk crystal's, as are the sizes of the errors in the later notes, though their warnings about the method hold for the layer too."], "caution": "Some of these results are doubtful; see the notes after them.", "values": {"exfoliation_energy_meV_per_Å2": 24.5, "exfoliation_energy_meV_per_atom": 117, "layer_band_gap_eV": 0.92, "layer_gap_is_direct": null, "layer_least_direct_gap_eV": 0.97, "layer_least_direct_gap_at": "a point 0.8 of the way from Γ to Y", "layer_band_gap_hse06_eV": 1.18, "layer_band_gap_with_spin_orbit_eV": 0.85, "layer_ionisation_energy_eV": 4.26, "layer_electron_affinity_eV": 3.34, "layer_magnetic_order": "none", "layer_thickness_between_outermost_nuclei_Å": 2.93, "layer_strain_when_freed_percent": {"least": -4.2, "greatest": 0.8}, "layer_spacing_in_the_crystal_Å": 5.91, "shortest_contact_between_layers_Å": 3.74}, "structure": {"free_layer": {"layer_group_in_its_standard_setting": "pm2_1n", "cell": {"a": 4.172, "b": 4.44, "gamma": 90.0}, "columns": ["element", "x", "y", "height_Å"], "atoms": [["Ge", 0.0, 0.0394, -1.216], ["Ge", 0.5, 0.5394, 1.216], ["Te", 0.5, 0.4606, -1.467], ["Te", 0.0, 0.9606, 1.467]], "relaxed_in": "r²SCAN+rVV10"}, "bulk_crystal": {"cell": {"a": 11.819, "b": 4.141, "c": 4.633}, "sites": [["Ge", "4c", 0.13, 0.25, 0.0944], ["Te", "4c", 0.358, 0.25, 0.9926]], "relaxed_in": "r²SCAN+rVV10", "starting_structure": "a calculated one from the Materials Project"}}, "ground_state": {"method": "r²SCAN+rVV10", "program": "dft", "energy_above_hull_meV_per_atom": 57, "magnetic_order": "none"}, "notes_on_the_results": {"notes": ["The layer's gap comes out indirect, with its valence top at a point 0.8 of the way from Γ to Y and its conduction bottom at a point 0.8 of the way from Γ to X, but by under 0.1 eV, too little for the method to settle.", "In HSE06, by the DFT code, at the same positions and without spin–orbit coupling, the layer's gap is 1.18 eV, direct or nearly so. The crystal's gap in HSE06 is 0.54 eV.", "In the DFT code's r²SCAN+rVV10, the layer's gap is 0.85 eV with spin–orbit coupling and 0.92 eV without.", "The shortest contact between the crystal's layers is Ge–Te, which may be partly a chemical bond, unlike those in the van der Waals crystals of our tests.", "The remaining notes are on the crystal's structure and ground state.", "Started from a learned potential's guess instead, DFT relaxes the crystal into another form, with space group Pnma and 26.71 Å³ per atom, which is 15 meV per atom lower.", "The crystal lies 57 meV per atom above another structure of this formula, one from Alexandria in space group R-3m.", "Another structure of this formula, one from the Materials Project in space group R3m, lies 32 meV per atom below the crystal.", "In r²SCAN+rVV10, a gap as narrow as this crystal's is often half the real one, or less."]}, "run_times": {"this_property": ["r²SCAN+rVV10 single point, 4 runs: from 6 s (4 atoms, 24 k-points, cell with vacuum) to 10 s (8 atoms, 224 k-points) on 4 vCPUs (AMD EPYC), summing to 31 s.", "r²SCAN+rVV10 single point, 6 runs (8 atoms, 224 k-points): 6 to 23 s each on 16 vCPUs (AMD EPYC), summing to 76 s.", "r²SCAN+rVV10 relaxation in a fixed cell, 8 runs (4 atoms, 56 k-points, cell with vacuum): from 25 s (2 steps) to 72 s (5 steps) on 4 vCPUs, summing to 6.0 min.", "r²SCAN+rVV10 single point with band energies, 6 runs (4 atoms, 30 k-points, cell with vacuum): from 8 s (bands at 18 k-points) to 17 s (bands at 21 k-points) on 4 vCPUs, summing to 73 s.", "HSE06 single point with band energies, 2 runs (bands at 5 k-points): 90 s (8 atoms, 72 k-points) and 2.9 min (4 atoms, 50 k-points) on 16 vCPUs (AMD EPYC).", "r²SCAN+rVV10+SOC single point with band energies (4 atoms, 24 k-points, bands at 19 k-points, cell with vacuum): 17 s on 16 vCPUs (AMD EPYC).", "Together these used 2.1 vCPU-hours."]}}